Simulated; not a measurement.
{"formula": "YCo2Zn4", "space_group": "I4/mmm", "property": "Bader charges", "method": {"name": "r²SCAN, with Bader's analysis of the density", "program": "our DFT code", "known_error": "In our tests on over 100 crystals, our DFT code's and VASP's mean charges of an element differed by 0.01 e in the median, and by about 0.3 e at most, in perchlorates, where our DFT code's match a calculation with all the electrons."}, "notes": ["A Bader charge is not an oxidation state: in a salt it's usually smaller, and in an alloy it also counts how the atoms share the space.", "Our own script averages the atoms' charges, and gives any maximum of the density on a bond between two like atoms of a non-metal or metalloid to those atoms.", "Electrons between the atoms, as in an electride, count as an atom's unless the density has a maximum there.", "The remaining notes are on the crystal's structure and ground state.", "r²SCAN puts the magnetic metals Cr, Fe and Co too low in energy beside many of their compounds, so one that has been made can seem unstable, most of all where that element is among its competing phases.", "r²SCAN can give a metal moments that are too large, or that the real one lacks, and can choose the wrong order."], "values": {"mean_charges_e": {"Y": 1.63, "Co": -0.16, "Zn": -0.33}, "mean_basin_volumes_Å3": {"Y": 14.6, "Co": 14.0, "Zn": 15.0}}, "structure": {"cell": {"a": 6.472, "c": 4.902}, "sites": [["Y", "2a", 0, 0, 0], ["Co", "4d", 0, 0.5, 0.25], ["Zn", "8h", 0.3069, 0.3069, 0]], "relaxed_in": "r²SCAN", "starting_structure": "a calculated one from the Alexandria database"}, "ground_state": {"method": "r²SCAN", "program": "our DFT code", "energy_above_hull_meV_per_atom": 56, "magnetic_order": "antiferromagnetic"}, "run_times": {"this_property": ["Our DFT code, r²SCAN single point with Bader charges (28 atoms, 320 k-points, spin-polarised): 1.9 min on 16 vCPUs (AMD EPYC)."]}}